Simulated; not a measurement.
{"formula": "Au2GeBr6", "space_group": "C2/c", "property": "relaxed structure and formation energy", "method": {"name": "r²SCAN+rVV10", "program": "our DFT code", "known_error": "On crystals of molecules or chains in our tests, it missed measured formation enthalpies by 0.07 eV per atom and volumes by 3% on average. Its competing phases and elements may have used any of our builds. Put on one zero, their energies agreed within 0.13 meV per atom in nine of ten, but about one magnetic run in fifty ended in another state."}, "notes": ["A learned potential took the relaxation's first steps, and DFT finished it. No distortion of lower symmetry was looked for, except any that an order of spins or orbitals brings, so the crystal may be unstable against one.", "The values with spin–orbit coupling rest on a further run, with no atom moved. All the others leave it out. In our tests on six compounds, our DFT code and VASP differed by 0.01 eV per atom on average in the coupling's effect on the formation energy.", "The hull is built from a list of measured and predicted phases of these elements, in the same method. Most of those were relaxed by a learned potential and then loosely by DFT, which in a few left the potential's cell as it was.", "In our tests the cohesive energies of 22 transition metals missed by 0.4 eV per atom on average, and a compound carries its elements' errors in proportion.", "A label such as Br1 counts that element's sites, in the structure's order.", "The formation energy is relative to fcc Au, diamond Ge and solid Br₂.", "Our list of phases has no other structure of this formula, so none was compared.", "In our tests on compounds of Rh, Ir, Pd, Pt or Au with oxygen or a halogen, the gap in r²SCAN+rVV10 was typically 30 to 50% narrower than HSE06's, which may itself be too wide."], "values": {"formation_energy_eV_per_atom": -0.362, "energy_above_hull_meV_per_atom": 61, "cohesive_energy_eV_per_atom": 2.65, "band_gap_eV": 1.46, "gap_is_direct": true, "least_direct_gap_eV": 1.46, "density_g_per_cm3": 4.76, "volume_Å3_per_atom": 36.65, "magnetic_order": "none", "formation_energy_with_spin_orbit_eV_per_atom": -0.348, "band_gap_with_spin_orbit_eV": 1.4, "least_direct_gap_with_spin_orbit_eV": 1.4, "dimensions_of_bonding": 1, "is_polar": false, "nearest_neighbours_Å": {"Ge–Br": 2.28, "Au–Br": 2.46}, "neighbours": {"Au": "2 Br at 2.46 Å (177° apart) and 3 Au (2 at 2.85 and 1 at 2.97 Å)", "Ge": "4 Br (2 at 2.28 and 2 at 2.29 Å) [GeBr₄ tetrahedron]", "Br1": "1 Ge at 2.28 Å", "Br2": "1 Ge at 2.29 Å", "Br3": "2 Au at 2.46 Å (71° apart)"}, "lowest_mixture_of_other_formulas": [{"formula": "GeBr4", "space_group": "Pa-3", "share_of_atoms": 0.556, "formation_energy_eV_per_atom": -0.67, "structure_is_from": "the Materials Project"}, {"formula": "AuBr3", "space_group": "P2_1/c", "share_of_atoms": 0.296, "formation_energy_eV_per_atom": -0.172, "structure_is_from": "the Materials Project"}, {"formula": "Au", "share_of_atoms": 0.148}], "energy_above_that_mixture_meV_per_atom": 61}, "structure": {"cell": {"a": 11.796, "b": 19.686, "c": 5.698, "beta": 94.36}, "sites": [["Au", "8f", 0.1264, 0, 0.267], ["Ge", "4e", 0, 0.6425, 0.25], ["Br", "8f", 0.1064, 0.2888, 0.5303], ["Br", "8f", 0.1187, 0.4243, 0.9876], ["Br", "8f", 0.1316, 0.102, 0.518]], "relaxed_in": "r²SCAN+rVV10", "before_relaxation": {"source": "a calculated one from the Alexandria database", "space_group": "C2/c", "cell": {"a": 12.738, "b": 20.921, "c": 6.057, "beta": 95.98}, "sites": [["Au", "8f", 0.123, 0.0001, 0.2754], ["Ge", "4e", 0, 0.6507, 0.25], ["Br", "8f", 0.102, 0.2848, 0.5482], ["Br", "8f", 0.1094, 0.4128, 0.9851], ["Br", "8f", 0.1321, 0.0934, 0.5277]]}}, "notes_on_the_results": {"notes": ["The strongest bonds, judged by their lengths, form chains and separate GeBr₄ groups, and the shortest contact between those is Au–Br at 3.55 Å.", "No moments survive from a start with parallel spins.", "The band gap is direct, at Γ."]}, "run_times": {"relaxation_and_ground_state": ["The learned potential PET-MAD, first guess at the structure, which DFT may not use (18 atoms): 15 s on 4 vCPUs (Intel Xeon).", "Our DFT code, r²SCAN+rVV10 single point (18 atoms, 16 k-points, spin-polarised): 9 s on 16 vCPUs (Intel Xeon).", "Our DFT code, r²SCAN+rVV10 single point (18 atoms, 12 k-points): 9 s on 4 vCPUs (Intel Xeon).", "Our DFT code, r²SCAN+rVV10 relaxation, 2 runs (18 atoms): 19 s (64 k-points, 2 steps) and 21 s (16 k-points, 8 steps) on 16 vCPUs (Intel Xeon).", "Our DFT code, r²SCAN+rVV10 single point with band energies (18 atoms, 16 k-points, bands at 51 k-points): 19 s on 16 vCPUs (Intel Xeon).", "Our DFT code, r²SCAN+rVV10 single point with band energies (18 atoms, 16 k-points, bands at 5 k-points): 21 s on 4 vCPUs (Intel Xeon).", "Our DFT code, r²SCAN+rVV10+SOC single point with band energies (18 atoms, 12 k-points, bands at 11 k-points): 16 s on 16 vCPUs (Intel Xeon).", "Together these used 25 vCPU-minutes."]}}